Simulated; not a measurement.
{"formula": "AlSb", "space_group": "F-43m", "property": "an insulator's onset of absorption, refractive index and limiting solar efficiency", "method": {"name": "an absorption spectrum, starting from the crystal as relaxed in r²SCAN+rVV10", "program": "dft", "settings": {"gap": "G0W0", "wavelength": 589, "thickness": 500}, "run_in": "r²SCAN+rVV10", "by_quantity": ["optical gap: r²SCAN+rVV10 with independent particles and G₀W₀'s gap, where absorption reaches 1 per μm; by direct transitions alone, 0.58 eV above the indirect gap", "band gap: G₀W₀ from r²SCAN", "birefringence: r²SCAN+rVV10 with independent particles and G₀W₀'s gap, at 589 nm; in size", "birefringence: r²SCAN+rVV10 with independent particles and G₀W₀'s gap, at long wavelengths; in size", "electronic permittivity: r²SCAN+rVV10 with independent particles and G₀W₀'s gap", "refractive index: r²SCAN+rVV10 with independent particles and G₀W₀'s gap, at 589 nm", "refractive index: r²SCAN+rVV10 with independent particles and G₀W₀'s gap, at long wavelengths"], "in_general": "Direct transitions are summed as independent particles, usually on r²SCAN's bands, and all are moved by one shift, to the chosen method's least direct gap. Excitons, local fields, phonons and spin–orbit coupling are left out. Abbe numbers are typically a quarter too high, and absorption near the edge is often only half the measured. The DFT code gives the shifted dielectric function and the gap's transitions, from few k-points, since it interpolates by k·p theory. Our own scripts work out the absorption, indices, Kane energy and a film's limiting efficiency under NREL's ASTM G173 spectrum.", "caveats": ["A shift to G₀W₀'s gap, with no excitons to draw the absorption back down, tends to make the index and its dispersion too low, most where the gap is wide."]}, "notes": ["A shift to G₀W₀'s gap, with no excitons to draw the absorption back down, tends to make the index and its dispersion too low, most where the gap is wide. Our tests of the index and the Abbe number were with HSE06's gap."], "values": {"photon_energy_at_which_absorption_reaches_1_per_μm_in_eV": "2.57 (by direct transitions alone, 0.58 eV above the indirect gap)", "height_of_the_onset_of_absorption_above_the_band_gap_in_eV": 0.58, "Kane_energy_of_the_transition_across_the_least_direct_gap_in_eV": 17.72, "spread_of_the_onset_of_absorption_between_polarisations_in_eV": 0, "absorption_coefficient_at_589_nm_in_per_μm": 0, "limiting_solar_efficiency_of_a_film_500_nm_thick_in_%": 8.0, "refractive_index_at_589_nm": 3.54, "refractive_index_at_589_nm_if_that_lies_below_the_direct_gap": 3.54, "long-wave_refractive_index_by_independent_particles": 3.1, "electronic_permittivity_by_independent_particles": 9.6, "birefringence_at_589_nm": 0, "birefringence_at_589_nm_if_that_lies_below_the_direct_gap": 0, "long-wave_birefringence_by_independent_particles": 0, "Abbe_number": null, "band_gap_by_G₀W₀_to_which_the_spectrum_is_moved_in_eV": 1.99}, "structure": {"cell": {"a": 6.159}, "sites": [["Al", "4a", 0, 0, 0], ["Sb", "4c", 0.25, 0.25, 0.25]], "relaxed_in": "r²SCAN+rVV10", "starting_structure": "a measured one from the Crystallography Open Database"}, "notes_on_the_results": {"notes": ["Optical spectrum by independent particles, in the DFT code with r²SCAN+rVV10, without excitons, local fields, phonons or spin–orbit coupling. Every transition is moved up by 0.42 eV, which makes the least direct gap the same as in G₀W₀ from r²SCAN, 2.52 eV. The band gap in G₀W₀ from r²SCAN is 1.99 eV, and without phonons nothing is absorbed between the two.", "The transition across r²SCAN+rVV10's least direct gap, at Γ, is allowed: its Kane energy 2|p|²/m is 17.72 eV, as a mean over polarisations. That is summed over the 3 transitions within about 0.03 eV of the lowest.", "Averaged over polarisations, absorption reaches 1 per μm (10⁴ cm⁻¹) at 2.57 eV, which is 0.58 eV above the band gap of 1.99 eV, and 10 per μm at 3.04 eV. At 589 nm (2.10 eV) there is none.", "Up to 10 eV, the mean ε₂ has a peak of 40 at 4.3 eV.", "With the ions held, the mean permittivity is 9.60 in the static limit, for a long-wave index of 3.10. At 589 nm the refractive index is 3.54. The index rises by 0.4995 from 656 to 486 nm, for an Abbe number of 5.1, which doesn't count, since the crystal absorbs at or near those wavelengths.", "Sunlight (AM1.5G) offers 14.8 mA/cm² above the band gap of 1.99 eV, of which a film 500 nm thick on a mirror, with no reflection at its front, absorbs 5.2 by direct transitions. With only the radiative loss of a perfect absorber with that gap, the film's efficiency would be 8.0%."]}, "run_times": {"this_calculation": ["G₀W₀@r²SCAN quasiparticle energies with their ground state, 6 runs (2 atoms): from 2 s (2×2×2 k-mesh, 142 bands, 100 eV screening cutoff) to 3.9 min (2×2×2 k-mesh, 1,965 bands, 600 eV screening cutoff) on 4 vCPUs (Intel Xeon), summing to 8.9 min.", "r²SCAN+rVV10 single point with band energies (2 atoms, 6×6×6 k-mesh, bands at 10 k-points): 2 s on 4 vCPUs (Intel Xeon).", "r²SCAN+rVV10 single point with independent-particle optics, 2 runs (2 atoms, 7×7×7 k-mesh): 3 s (1 k-point for the optics, 5 empty bands) and 5 s (12 empty bands) on 4 vCPUs (Intel Xeon).", "Together these used 36 vCPU-minutes."]}}